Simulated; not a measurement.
{"formula": "Zr2Pd3In", "space_group": "P-3m1", "property": "Bader charges", "method": {"name": "r²SCAN, with Bader's analysis of the density", "program": "our DFT code", "known_error": "In our tests on over 100 crystals, our DFT code's and VASP's mean charges of an element differed by 0.01 e in the median, and by about 0.3 e at most, in perchlorates, where our DFT code's match a calculation with all the electrons."}, "notes": ["Sites are numbered by element in the order of the structure's list, and are given only where an element's atoms differ by 0.05 e or more.", "A Bader charge is not an oxidation state: in a salt it's usually smaller, and in an alloy it also counts how the atoms share the space.", "Our own script averages the atoms' charges, and gives any maximum of the density on a bond between two like atoms of a non-metal or metalloid to those atoms.", "Electrons between the atoms, as in an electride, count as an atom's unless the density has a maximum there."], "values": {"mean_charges_e": {"Zr": 1.69, "Pd": -1.19, "In": 0.18}, "charges_of_unlike_sites_e": {"Pd1": -1.28, "Pd2": -1.03, "Pd3": -1.25}, "mean_basin_volumes_Å3": {"Zr": 13.8, "Pd": 21.1, "In": 18.8}}, "structure": {"cell": {"a": 4.679, "c": 11.578}, "sites": [["Zr", "1a", 0, 0, 0], ["Zr", "1b", 0, 0, 0.5], ["Zr", "2d", "1/3", "2/3", 0.1807], ["Pd", "2c", 0, 0, 0.2404], ["Pd", "2d", "1/3", "2/3", 0.4273], ["Pd", "2d", "1/3", "2/3", 0.939], ["In", "2d", "1/3", "2/3", 0.6681]], "relaxed_in": "r²SCAN", "starting_structure": "a calculated one from the Alexandria database"}, "ground_state": {"method": "r²SCAN", "program": "our DFT code", "energy_above_hull_meV_per_atom": 62, "magnetic_order": "none"}, "run_times": {"this_property": ["Our DFT code, r²SCAN single point with Bader charges (12 atoms, 540 k-points): 22 s on 4 vCPUs (AMD EPYC)."]}}